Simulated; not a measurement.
{"formula": "La3Pt4P4", "space_group": "Immm", "property": "Bader charges", "method": {"name": "r²SCAN, with Bader's analysis of the density", "program": "our DFT code", "known_error": "In our tests on over 100 crystals, our DFT code's and VASP's mean charges of an element differed by 0.01 e in the median, and by about 0.3 e at most, in perchlorates, where our DFT code's match a calculation with all the electrons."}, "notes": ["Sites are numbered by element in the order of the structure's list, and are given only where an element's atoms differ by 0.05 e or more.", "A Bader charge is not an oxidation state: in a salt it's usually smaller, and in an alloy it also counts how the atoms share the space.", "Our own script averages the atoms' charges, and gives any maximum of the density on a bond between two like atoms of a non-metal or metalloid to those atoms.", "Electrons between the atoms, as in an electride, count as an atom's unless the density has a maximum there.", "The values leave out spin–orbit coupling."], "values": {"mean_charges_e": {"La": 1.65, "Pt": -0.75, "P": -0.48}, "charges_of_unlike_sites_e": {"Pt1": -0.52, "Pt2": -0.98, "P1": -0.66, "P2": -0.3}, "mean_basin_volumes_Å3": {"La": 20.4, "Pt": 21.1, "P": 17.6}}, "structure": {"cell": {"a": 4.174, "b": 4.27, "c": 24.266}, "sites": [["La", "2a", 0, 0, 0], ["La", "4j", 0.5, 0, 0.1484], ["Pt", "4i", 0, 0, 0.2543], ["Pt", "4j", 0.5, 0, 0.4048], ["P", "4i", 0, 0, 0.4517], ["P", "4j", 0.5, 0, 0.3068]], "relaxed_in": "r²SCAN", "starting_structure": "a calculated one from the Open Quantum Materials Database"}, "ground_state": {"method": "r²SCAN", "program": "our DFT code", "energy_above_hull_meV_per_atom": 95, "magnetic_order": "none"}, "run_times": {"this_property": ["Our DFT code, r²SCAN single point with Bader charges (11 atoms, 400 k-points): 39 s on 4 vCPUs (AMD EPYC)."]}}